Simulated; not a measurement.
{"formula": "Sr2Ag3AuAl4", "space_group": "P-4m2", "property": "relaxed structure and formation energy", "method": {"name": "r²SCAN", "program": "dft", "known_error": "On alloys and other crystals with few anions or none in our tests, it missed measured formation enthalpies by 0.05 eV per atom and volumes by 1.5% on average. Its competing phases and elements may have used any of our builds. Put on one zero, their energies agreed within 0.13 meV per atom in nine of ten, but about one magnetic run in fifty ended in another state."}, "notes": ["A learned potential took the relaxation's first steps, and DFT finished it. No distortion of lower symmetry was looked for, except any that an order of spins or orbitals brings, so the crystal may be unstable against one.", "The values with spin–orbit coupling rest on a further run, with no atom moved. All the others leave it out.", "The hull is built from a list of measured and predicted phases of these elements, in the same method. Most of those were relaxed by a learned potential and then loosely by DFT, which in a few left the potential's cell as it was.", "In our tests the cohesive energies of 22 transition metals missed by 0.4 eV per atom on average, and a compound carries its elements' errors in proportion.", "The states at the Fermi level are averaged over about 0.1 eV.", "A label such as Ag1 counts that element's sites, in the structure's order.", "The formation energy is relative to fcc Sr (ferromagnetic in r²SCAN, unlike the real metal; the moments lower that metal by about 8 meV per Sr atom), fcc Ag, fcc Au and fcc Al.", "Our list of phases has no other structure of this formula, so none was compared."], "structure": {"cell": {"a": 4.48, "c": 10.88}, "sites": [["Sr", "2g", 0, 0.5, 0.2481], ["Ag", "1a", 0, 0, 0], ["Ag", "2g", 0, 0.5, 0.6337], ["Au", "1b", 0.5, 0.5, 0], ["Al", "1c", 0.5, 0.5, 0.5], ["Al", "1d", 0, 0, 0.5], ["Al", "2g", 0, 0.5, 0.8783]], "relaxed_in": "r²SCAN", "before_relaxation": {"source": "a calculated one from the Alexandria database", "space_group": "P-4m2", "cell": {"a": 4.48, "c": 11.091}, "sites": [["Sr", "2g", 0, 0.5, 0.2495], ["Ag", "1a", 0, 0, 0], ["Ag", "2g", 0, 0.5, 0.6352], ["Au", "1b", 0.5, 0.5, 0], ["Al", "1c", 0.5, 0.5, 0.5], ["Al", "1d", 0, 0, 0.5], ["Al", "2g", 0, 0.5, 0.8759]]}}, "values": {"formation_energy_eV_per_atom": -0.354, "energy_above_hull_meV_per_atom": 56, "cohesive_energy_eV_per_atom": 3.35, "band_gap_eV": 0.0, "states_at_fermi_level_per_eV_per_atom": 0.44, "unenhanced_sommerfeld_coefficient_mJ_per_K2_per_mol_of_atoms": 1.03, "density_g_per_cm3": 6.11, "volume_Å3_per_atom": 21.84, "magnetic_order": "none", "formation_energy_with_spin_orbit_eV_per_atom": -0.362, "band_gap_with_spin_orbit_eV": 0.0, "states_at_fermi_level_with_spin_orbit_per_eV_per_atom": 0.44, "dimensions_of_bonding": 3, "is_polar": false, "nearest_neighbours_Å": {"Ag–Al": 2.6, "Au–Al": 2.6, "Sr–Ag": 3.42}, "neighbours": {"Sr": "6 Ag (4 at 3.42 and 2 at 3.51 Å), 8 Al (4 at 3.45 and 4 at 3.54 Å) and 2 Au at 3.51 Å", "Ag1": "4 Al at 2.60 Å, 4 Au at 3.17 Å and 4 Sr at 3.51 Å [distorted cuboctahedron]", "Ag2": "5 Al (1 at 2.66 and 4 at 2.67 Å) and 4 Sr at 3.42 Å", "Au": "4 Al at 2.60 Å, 4 Ag at 3.17 Å and 4 Sr at 3.51 Å [distorted cuboctahedron]", "Al1 and Al2": "4 Ag at 2.67 Å, 4 Al at 3.17 Å and 4 Sr at 3.54 Å [distorted cuboctahedron]", "Al3": "3 Ag (2 at 2.60 and 1 at 2.66 Å), 2 Au at 2.60 Å and 4 Sr at 3.45 Å"}, "lowest_mixture_of_other_formulas": [{"formula": "Sr2Ag6Al3", "space_group": "R-3c", "share_of_atoms": 0.55, "formation_energy_eV_per_atom": -0.286, "structure_is_by_analogy": true}, {"formula": "SrAuAl3", "space_group": "I4mm", "share_of_atoms": 0.375, "formation_energy_eV_per_atom": -0.539, "structure_is_by_analogy": true}, {"formula": "SrAuAl", "space_group": "P2_13", "share_of_atoms": 0.075, "formation_energy_eV_per_atom": -0.682, "structure_is_from": "Alexandria"}], "energy_above_that_mixture_meV_per_atom": 56}, "notes_on_the_results": {"notes": ["No lower state came from starting with parallel spins."]}, "run_times": {"relaxation_and_ground_state": ["The learned potential PET-MAD, first guess at the structure, which DFT may not use (10 atoms): 9 s on 4 vCPUs (Intel Xeon).", "r²SCAN single point, 5 runs (10 atoms): from 27 s (144 k-points, light settings) to 56 s (384 k-points) on 4 vCPUs (Intel Xeon), summing to 2.8 min.", "r²SCAN relaxation, 2 runs (10 atoms): 10 s (384 k-points, 4 steps) and 11 s (192 k-points, 5 steps) on 16 vCPUs.", "r²SCAN single point with band energies (10 atoms, 196 k-points, bands at 121 k-points): 11 s on 16 vCPUs (AMD EPYC).", "r²SCAN single point with density of states (10 atoms, 147 k-points, 1,176-point k-mesh for the density of states): 13 s on 16 vCPUs (Intel Xeon).", "r²SCAN+SOC single point with density of states (10 atoms, 147 k-points, 1,176-point k-mesh for the density of states): 23 s on 16 vCPUs (AMD EPYC).", "Together these used 30 vCPU-minutes."]}}